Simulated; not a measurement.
{"formula": "CuAu2F8", "space_group": "P2_1/c", "property": "Mössbauer parameters", "of": {"nucleus": "197Au"}, "method": {"name": "r²SCAN", "program": "dft", "known_error": "Those of linear gold(I) were 11 to 38% too small, and those of square-planar gold(III) up to 1.9 mm/s off, most of all where the measured one is near zero. These runs use the DFT code's usual PAW data, as the ground state did."}, "notes": ["The hyperfine field rests on the calculated magnetic order, leaves out its orbital and dipolar parts, which can be as large, and isn't given as a value. It has hardly been tested at this nucleus, and may be several times off.", "Spin–orbit coupling is left out, which can move the gradients at and beside Au. In our tests it moved some heavy elements' by next to nothing, and Bi's in Bi₂Se₃ by over half.", "The gradients are those of the magnetic state, whose order, uneven filling of the orbitals or slight distortion can give a site a gradient or an asymmetry that the structure's symmetry forbids.", "The remaining notes are on the crystal's structure and ground state.", "In our tests on five chlorides and bromides, the gap in r²SCAN with a U was up to 1.5 eV too narrow. We have tested no fluoride, whose gap may be several eV too narrow.", "With spin–orbit coupling a gap in r²SCAN+U is usually too narrow, so it needn't be nearer the real one than the gap without.", "r²SCAN+U can choose the wrong magnetic order, or give one to a crystal that really has none.", "Where Cu is beyond divalent, the gap and the moments can be false: r²SCAN with a U gave both to LaCuO₃, whose films are paramagnetic metals (Wang et al., arXiv:2504.07369, 2025)."], "caution": "The crystal's structure or ground state is in some doubt; see the notes after the results.", "values": {"sites": {"Au": {"isomer_shift_mm_per_s": null, "quadrupole_splitting_mm_per_s": -2.92, "Vzz_1e21_V_per_m2": -27.5, "asymmetry": 0.12, "Vzz_axis": "at 90° to its shortest bond (to F)", "contact_hyperfine_field_T": null}}}, "structure": {"cell": {"a": 5.321, "b": 10.872, "c": 7.61, "beta": 136.65}, "sites": [["Cu", "2a", 0, 0, 0], ["Au", "4e", 0.2345, 0.1829, 0.7603], ["F", "4e", 0.0851, 0.027, 0.7927], ["F", "4e", 0.0805, 0.7263, 0.2488], ["F", "4e", 0.3748, 0.162, 0.2282], ["F", "4e", 0.4485, 0.5918, 0.7437]], "relaxed_in": "r²SCAN+U (U = 3 eV on Cu)", "starting_structure": "a guess, made by putting other elements into another crystal's structure, and relaxing or resizing it with learned potentials"}, "ground_state": {"method": "r²SCAN+U", "program": "dft", "energy_above_hull_meV_per_atom": 0, "magnetic_order": "ferromagnetic", "kind_of_order_is_decided_in_this_method": false}, "notes_on_the_results": {"notes": ["The parameters are for atoms at rest. Velocities are for the γ ray of 77.3 keV. They are calculated without the U, on the structure and in the magnetic order that r²SCAN+U gave. The splitting has the sign of eQVzz, for the ground level's tabulated quadrupole moment Q of +547 mb (Stone, IAEA, INDC(NDS)-0833, 2021).", "At Au the isomer shift comes out as −1.18 mm/s.", "At Au the calculation gives a contact hyperfine field of +4.4 T, counted as positive along the crystal's net spin moment.", "By Löwdin's projections in the DFT code, Au's d orbitals hold 8.82 electrons, and dxy + dx²−y² − (dxz + dyz)/2 − dz² is −0.91, with z along the axis of Vzz. These counts move charge from anions to cations, so they compare only between sites with like neighbours, and to about 0.03 electron. A positive imbalance makes Vzz more positive, but uneven p orbitals, which aren't counted, often outweigh it.", "The isomer shift is against a source in Pt, from the density at the nucleus by a straight line that is fitted to the measured shifts of 12 sites. It misses those by nearly a fifth of their range, so the shift isn't given as a value.", "The remaining notes are on the crystal's structure and ground state.", "The magnetic order is undecided, since the lowest states are too close to rank with confidence.", "The electrons with a U may settle in several states, and this is the lowest that a search found in this cell."]}, "run_times": {"this_property": ["r²SCAN single point with electric field gradients (22 atoms, 128 k-points, spin-polarised): 68 s on 16 vCPUs (Intel Xeon).", "r²SCAN single point, 3 runs (22 atoms, spin-polarised): from 18 s (40 k-points) to 61 s (128 k-points) on 16 vCPUs (AMD EPYC), summing to 2.1 min.", "Together these used 52 vCPU-minutes."]}}